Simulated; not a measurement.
{"formula": "Au5Ga2Sb2", "space_group": "P-1", "property": "relaxed structure and formation energy", "method": {"name": "r²SCAN", "program": "dft", "known_error": "On compounds other than oxides and halides in our tests, it missed measured formation enthalpies by 0.06 eV per atom and volumes by 1.6% on average. Its competing phases and elements may have used any of our builds. Put on one zero, their energies agreed within 0.13 meV per atom in nine of ten, but about one magnetic run in fifty ended in another state."}, "notes": ["A learned potential took the relaxation's first steps, and DFT finished it. No distortion of lower symmetry was looked for, except any that an order of spins or orbitals brings, so the crystal may be unstable against one.", "The values with spin–orbit coupling rest on a further run, with no atom moved. All the others leave it out.", "The hull is built from a list of measured and predicted phases of these elements, in the same method. Most of those were relaxed by a learned potential and then loosely by DFT, which in a few left the potential's cell as it was.", "In our tests the cohesive energies of 22 transition metals missed by 0.4 eV per atom on average, and a compound carries its elements' errors in proportion.", "The states at the Fermi level are averaged over about 0.1 eV.", "A label such as Au1 counts that element's sites, in the structure's order.", "The formation energy is relative to fcc Au, α-Ga and rhombohedral Sb.", "Our list of phases has no other structure of this formula, so none was compared."], "values": {"formation_energy_eV_per_atom": -0.058, "energy_above_hull_meV_per_atom": 66, "cohesive_energy_eV_per_atom": 3.16, "band_gap_eV": 0.0, "states_at_fermi_level_per_eV_per_atom": 0.35, "unenhanced_sommerfeld_coefficient_mJ_per_K2_per_mol_of_atoms": 0.82, "density_g_per_cm3": 12.27, "volume_Å3_per_atom": 20.57, "magnetic_order": "none", "formation_energy_with_spin_orbit_eV_per_atom": -0.061, "band_gap_with_spin_orbit_eV": 0.0, "states_at_fermi_level_with_spin_orbit_per_eV_per_atom": 0.35, "dimensions_of_bonding": 3, "is_polar": false, "nearest_neighbours_Å": {"Au–Ga": 2.62, "Au–Sb": 2.85}, "neighbours": {"Au1": "4 Sb at 2.87 Å and 4 Au (2 at 2.87 and 2 at 3.06 Å)", "Au2": "3 Ga (1 at 2.65, 1 at 2.66 and 1 at 2.75 Å), 2 Au at 2.83 and 3.01 Å and 3 Sb (1 at 2.85, 1 at 2.94 and 1 at 2.96 Å)", "Au3": "3 Ga (1 at 2.62, 1 at 2.64 and 1 at 2.80 Å), 4 Au at 2.83 to 3.06 Å and 2 Sb at 2.88 and 3.07 Å", "Ga": "6 Au at 2.62 to 2.80 Å and 1 Sb at 3.18 Å", "Sb": "7 Au at 2.85 to 3.07 Å and 1 Ga at 3.18 Å"}, "shortest_distances_of_other_pairs_Å": {"Ga–Ga": 3.51, "Sb–Sb": 3.72}, "lowest_mixture_of_other_formulas": [{"formula": "Au3Ga2", "space_group": "Pnma", "share_of_atoms": 0.556, "formation_energy_eV_per_atom": -0.187, "structure_is_from": "Alexandria"}, {"formula": "AuSb2", "space_group": "Pa-3", "share_of_atoms": 0.333, "formation_energy_eV_per_atom": -0.059, "structure_is_from": "the Materials Project"}, {"formula": "Au", "share_of_atoms": 0.111}], "energy_above_that_mixture_meV_per_atom": 66}, "structure": {"cell": {"a": 4.054, "b": 6.799, "c": 7.104, "alpha": 91.27, "beta": 106.91, "gamma": 98.09}, "sites": [["Au", "1a", 0, 0, 0], ["Au", "2i", 0.3211, 0.2988, 0.5304], ["Au", "2i", 0.4186, 0.686, 0.0526], ["Ga", "2i", 0.0152, 0.5303, 0.2575], ["Sb", "2i", 0.3312, 0.912, 0.7081]], "relaxed_in": "r²SCAN", "before_relaxation": {"source": "a calculated one from the Alexandria database", "space_group": "P-1", "cell": {"a": 4.127, "b": 6.865, "c": 7.145, "alpha": 92.03, "beta": 106.71, "gamma": 98.61}, "sites": [["Au", "1a", 0, 0, 0], ["Au", "2i", 0.3244, 0.2995, 0.5258], ["Au", "2i", 0.4266, 0.6889, 0.0519], ["Ga", "2i", 0.0134, 0.5327, 0.256], ["Sb", "2i", 0.3309, 0.9181, 0.7052]]}}, "notes_on_the_results": {"notes": ["No lower state came from starting with parallel or opposed spins."]}, "run_times": {"relaxation_and_ground_state": ["The learned potential PET-MAD, first guess at the structure, which DFT may not use (9 atoms): 14 s on 4 vCPUs (AMD EPYC).", "r²SCAN single point (9 atoms, 60 k-points, spin-polarised): 17 s on 4 vCPUs (AMD EPYC).", "r²SCAN single point, 12 runs: from 6 s (9 atoms, 216 k-points, light settings) to 35 s (18 atoms, 108 k-points, spin-polarised, light settings) on 16 vCPUs (AMD EPYC), summing to 3.6 min.", "r²SCAN relaxation (9 atoms, 224 k-points, 7 steps): 30 s on 16 vCPUs (AMD EPYC).", "r²SCAN single point with band energies (9 atoms, 264 k-points, bands at 664 k-points): 22 s on 16 vCPUs (AMD EPYC).", "r²SCAN single point with density of states (9 atoms, 112 k-points, 896-point k-mesh for the density of states): 13 s on 16 vCPUs (AMD EPYC).", "r²SCAN+SOC single point with density of states (9 atoms, 112 k-points, 896-point k-mesh for the density of states): 72 s on 16 vCPUs (AMD EPYC).", "Together these used 96 vCPU-minutes."]}}